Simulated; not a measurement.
{"formula": "Bi3GaO6", "space_group": "Cmc2_1", "property": "refractive index and optical absorption", "method": {"name": "r²SCAN by independent particles, moved to HSE06's gap, without excitons, local fields, phonons or spin–orbit coupling", "program": "dft", "known_error": "In our tests on 54 crystals with direct gaps over 1.2 eV, it missed the refractive index measured below the gap by 3% on average, while Abbe numbers were about a quarter too high, and absorption near the edge was often only half the measured."}, "notes": ["If p, d or f levels of Bi form a band edge, spin–orbit coupling mixes them, which can brighten a weak or forbidden transition, though not one that parity forbids, and can shrink the spread between polarisations.", "The onsets share the error of HSE06's gap. In our tests on 56 compounds of Tl, Pb or Bi, HSE06 without spin–orbit coupling missed the measured gap by 0.5 eV on average, and was usually too wide.", "Coordinates of k are in the reciprocal axes of the conventional cell.", "The remaining notes are on the crystal's structure and ground state.", "With spin–orbit coupling a gap in r²SCAN is usually too narrow, so it needn't be nearer the real one than the gap without."], "caution": "Some of these results are doubtful; see the notes after them.", "structure": {"cell": {"a": 9.516, "b": 11.87, "c": 5.447}, "sites": [["Bi", "4a", 0, 0.1005, 0], ["Bi", "8b", 0.1917, 0.3828, -0.0135], ["Ga", "4a", 0, 0.3047, 0.5409], ["O", "4a", 0, 0.276, 0.2131], ["O", "4a", 0, 0.4395, 0.7151], ["O", "8b", 0.1494, 0.0334, 0.2598], ["O", "8b", 0.1634, 0.2492, 0.6943]], "relaxed_in": "r²SCAN", "starting_structure": "a calculated one from the Alexandria database"}, "values": {"refractive_index_at_long_wavelengths": 2.31, "electronic_permittivity": 5.36, "refractive_index_at_589_nm": 2.42, "refractive_index_at_589_nm_by_polarisation": {"along a": 2.44, "along b": 2.39, "along c": 2.42}, "birefringence_at_long_wavelengths": 0.045, "birefringence_at_589_nm": 0.048, "abbe_number": 17, "onset_of_direct_absorption_at_1_per_μm_eV": 3.92, "onset_above_band_gap_eV": 0.23, "onset_of_direct_absorption_at_10_per_μm_eV": 4.1, "direct_absorption_at_589_nm_per_μm": 0, "efficiency_of_an_ideal_solar_cell_0.5_μm_thick_by_direct_absorption_percent": 0.1}, "ground_state": {"method": "r²SCAN", "program": "dft", "energy_above_hull_meV_per_atom": 58, "magnetic_order": "none"}, "notes_on_the_results": {"notes": ["Every transition is moved up by 0.70 eV, which makes the least direct gap 3.87 eV, as in HSE06. The band gap in HSE06 is 3.69 eV, and without phonons nothing is absorbed between the two.", "The transition across r²SCAN's least direct gap, at the zone-boundary point k = (0, 1, 0), is weak: its Kane energy 2|p|²/m is 0.35 eV, as a mean over polarisations (0.00 along a, 0.00 along b and 1.1 along c). The first transition at that point whose mean Kane energy is 1 eV or more lies 0.45 eV higher.", "Some polarisation reaches 1 per μm at 3.88 eV, and at 3.97 eV all of them do, a spread of 0.09 eV. By axis, it is first reached at 3.97 eV along a, 3.92 eV along b and 3.88 eV along c.", "Up to 11 eV, the mean ε₂, smoothed, has peaks of 5.6 at 4.4 eV, 7.6 at 5.5 eV, 7.5 at 6.6 eV and 6.5 at 7.8 eV.", "Spin–orbit coupling, which is left out, narrows the least direct gap by 0.73 eV, and may move the onsets by as much. A solar cell's efficiency could be far from this one.", "The remaining notes are on the crystal's structure and ground state.", "Without spin–orbit coupling, a wide gap in r²SCAN of an oxide of Bi is typically within about 10% of the measured edge of absorption."]}, "run_times": {"this_property": ["HSE06 single point with band energies (20 atoms, 16 k-points, bands at 3 k-points): 26 s on 16 vCPUs (AMD EPYC).", "r²SCAN single point with independent-particle optics, 2 runs (20 atoms, 54 k-points): 29 s (1 k-point for the optics, 33 empty bands) and 8.2 min (64 empty bands) on 4 vCPUs (AMD EPYC).", "Together these used 42 vCPU-minutes."]}}